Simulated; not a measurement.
{"formula": "CuNi3Sn2S8", "space_group": "Imm2", "property": "band gap", "method": {"name": "HSE06, without phonons or spin–orbit coupling", "program": "dft", "known_error": "In our tests HSE06 and r²SCAN disagreed on which magnets are half-metals, as on Co₂MnSi and Co₂FeSi, and we have no test of one spin's gap against measurement."}, "notes": ["HSE06 exaggerates a metal's splitting of the spins, and can make a half-metal of one that really has no such gap, or no moments.", "The calculation keeps the crystal's symmetry, so it could miss a gap that needs orbitals or charges to order, or atoms to pair.", "The remaining notes are on the crystal's structure and ground state.", "Without a U, r²SCAN can turn an insulating sulfide or selenide with moments into a metal, as r²SCAN did GaV₄S₈ in our tests, though most such metals had no gap in HSE06 either.", "r²SCAN can give a metal moments that are too large, or that the real one lacks, and can choose the wrong order."], "caution": "The crystal's structure or ground state is in some doubt; see the notes after the results.", "structure": {"cell": {"a": 7.032, "b": 7.222, "c": 10.03}, "sites": [["Cu", "2a", 0, 0, 0], ["Ni", "2b", 0, 0.5, 0.2766], ["Ni", "4c", 0.2513, 0, 0.3866], ["Sn", "4d", 0, 0.2512, 0.6388], ["S", "4c", 0.246, 0, 0.1492], ["S", "4c", 0.258, 0, 0.6262], ["S", "4d", 0, 0.2261, 0.3853], ["S", "4d", 0, 0.274, 0.8881]], "relaxed_in": "r²SCAN", "starting_structure": "a calculated one from the Materials Project"}, "values": {"band_gap_eV": 0.0, "gap_of_one_spin_eV": 1.41}, "ground_state": {"method": "r²SCAN", "program": "dft", "energy_above_hull_meV_per_atom": 42, "band_gap_eV": 0.0, "band_gap_with_spin_orbit_eV": 0.0, "magnetic_order": "ferrimagnetic", "kind_of_order_is_decided_in_this_method": false}, "notes_on_the_results": {"notes": ["It is a half-metal in HSE06: the minority spin has a gap of 1.41 eV, with the Fermi level about 0.4 eV above the gap's lower edge.", "In r²SCAN it is a half-metal too.", "The remaining notes are on the crystal's structure and ground state.", "The magnetic order is undecided, since the lowest states are too close to rank with confidence."]}, "run_times": {"this_property": ["HSE06 single point with band energies, 2 runs (14 atoms, 4×4×4 k-mesh, bands at 11 k-points, spin-polarised): 1.9 to 2.3 min each on 16 vCPUs (AMD EPYC).", "PBEsol+U single point, 6 runs (14 atoms, 2×2×2 k-mesh, spin-polarised): 8 to 31 s each on 4 vCPUs (AMD EPYC), summing to 87 s.", "PBEsol+U search for the lowest filling of the orbitals (14 atoms, 2×2×2 k-mesh, spin-polarised, light settings): 37 s on 4 vCPUs (AMD EPYC).", "Together these used 76 vCPU-minutes."]}}